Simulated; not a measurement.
{"formula": "Ba(O2)3", "space_group": "C2/c", "property": "electric field gradients and quadrupole couplings", "method": {"name": "r²SCAN", "program": "dft", "known_error": "In our tests on 74 crystals, none a known magnet or with a U, 83 quadrupole couplings lay typically 10% from the measured ones, but small ones can be far off, and in four salts with nearly degenerate d orbitals Fe's Mössbauer splittings were mostly 1.6 to 3 times too large."}, "notes": ["The gradients are for atoms at rest. Vzz is the tensor's principal value of largest size. A coupling is the size of eQVzz/h, for the isotope's tabulated quadrupole moment Q (Stone, IAEA, INDC(NDS)-0833, 2021). A site's number counts its element's sites in the structure's order.", "The gradients are those of the magnetic state, whose order, uneven filling of the orbitals or slight distortion can give a site a gradient or an asymmetry that the structure's symmetry forbids. Where it makes a site's atoms differ, the largest is given. An NQR line leaves out the hyperfine field of that order, which would split it.", "The remaining notes are on the crystal's structure and ground state.", "A crystal with this formula and space group has been made, but this one began from another, predicted structure, and needn't have the same arrangement of atoms.", "Where the moments lie on non-metals, the gap in r²SCAN can be far narrower than a hybrid functional's.", "r²SCAN can choose the wrong magnetic order, or give one to a crystal that really has none."], "caution": "Some of these results are doubtful; see the notes after them.", "structure": {"cell": {"a": 6.618, "b": 11.213, "c": 6.761, "beta": 93.74}, "sites": [["Ba", "4e", 0, 0.1706, 0.25], ["O", "8f", 0.1763, 0.0403, 0.6212], ["O", "8f", 0.1713, 0.263, 0.9373], ["O", "8f", 0.2099, 0.3762, 0.4281]], "relaxed_in": "r²SCAN", "starting_structure": "a calculated one from the Alexandria database"}, "values": {"sites": {"Ba": {"Vzz_1e21_V_per_m2": -11.6, "asymmetry": 0.4, "isotope": "137Ba", "quadrupole_coupling_size_MHz": 66.4, "highest_NQR_line_MHz": 34.1}, "O1": {"Vzz_1e21_V_per_m2": 18.5, "asymmetry": 0.6, "Vzz_axis": "towards a neighbouring O", "isotope": "17O", "quadrupole_coupling_size_MHz": 11.5, "highest_NQR_line_MHz": 3.24}, "O2": {"Vzz_1e21_V_per_m2": -22.5, "asymmetry": 0.95, "Vzz_axis": "at 90° to its shortest bond (to O)", "isotope": "17O", "quadrupole_coupling_size_MHz": 13.9, "highest_NQR_line_MHz": 3.71}, "O3": {"Vzz_1e21_V_per_m2": 19.4, "asymmetry": 0.67, "Vzz_axis": "towards a neighbouring O", "isotope": "17O", "quadrupole_coupling_size_MHz": 12.0, "highest_NQR_line_MHz": 3.36}}}, "ground_state": {"method": "r²SCAN", "program": "dft", "energy_above_hull_meV_per_atom": 99, "magnetic_order": "antiferromagnetic", "kind_of_order_is_decided_in_this_method": false}, "notes_on_the_results": {"notes": ["By Löwdin's projections, O1's p orbital along the axis of Vzz holds 1.14 electrons, and the two across it 1.58 each on average; O2's p orbital along the axis of Vzz holds 1.85 electrons, and the two across it 1.29 each on average; O3's p orbital along the axis of Vzz holds 1.13 electrons, and the two across it 1.59 each on average. These counts move charge from anions to cations, so they compare only between sites with like neighbours, and to about 0.03 electron. In our tests such counts followed large changes of a gradient, but not always those of about 10%.", "Where the asymmetry is near 1, Vzz's sign and axis say little.", "The remaining notes are on the crystal's structure and ground state.", "Started from a learned potential's guess instead, DFT relaxes the crystal into another form, with space group C2/c and 16.90 Å³ per atom, which is 3 meV per atom lower.", "Another structure of this formula, one from the Materials Project in space group Pbca, lies 27 meV per atom below the crystal."]}, "run_times": {"this_property": ["r²SCAN single point with electric field gradients (14 atoms, 180 k-points, spin-polarised): 34 s on 16 vCPUs (AMD EPYC).", "r²SCAN single point (14 atoms, 180 k-points, spin-polarised): 32 s on 16 vCPUs (AMD EPYC).", "Together these used 18 vCPU-minutes."]}}